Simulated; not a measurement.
{"material": "amorphous Al₆₁Si₂₃Y₁₆ oxide", "nominal_atomic_percent": {"Al": 23.33, "O": 61.76, "Si": 8.8, "Y": 6.12}, "how_its_cells_were_made": "The learned potential PET-MAD-S 1.6 cooled 6 melts of about 102 atoms (starting temperature 3800 to 4100 K) at 83 to 91 K/ps, with its pressure corrected to DFT's, to 45% of their starting temperature, and then to 300 K in a few ps. VASP, in r²SCAN+rVV10 without spin, then relaxed each glass's atoms and volume at 0 K. Springs kept the hot anions from pairing. So fast a quench leaves more disorder than a real glass has, and the composition may really crystallise or unmix.", "cell": "Number 3 of 6. One cell's values scatter about the glass's.", "atoms_in_the_cell": {"Al": 23, "O": 63, "Si": 9, "Y": 7}, "structure": {"method": "A learned potential's quench, last relaxed in r²SCAN+rVV10 by our DFT code.", "cubic_cell_side_angstrom": 10.876, "positions_angstrom": {"Al": [[4.76, 5.53, 2.8], [2.86, 8.09, 2.66], [3.06, 7.91, 9.53], [10.11, 10.86, 9.07], [0.4, 5.98, 4.75], [0.48, 10.07, 3.69], [4.44, 10.58, 8.41], [5.12, 1.12, 10.56], [2.34, 5.83, 0.54], [5.59, 9.35, 1.26], [3.81, 5.08, 9.13], [7.01, 6.77, 0.84], [7.54, 7.23, 6.0], [7.67, 3.82, 10.73], [1.1, 1.65, 2.05], [5.82, 8.1, 4.0], [4.68, 2.8, 7.95], [4.57, 7.7, 7.03], [3.0, 3.26, 0.83], [8.41, 8.37, 2.82], [2.11, 4.02, 3.31], [2.75, 1.63, 4.17], [9.68, 10.7, 1.26]], "O": [[6.28, 5.72, 2.05], [1.77, 0.24, 1.09], [9.3, 3.67, 0.71], [5.94, 0.57, 9.1], [9.74, 3.61, 6.96], [6.03, 2.67, 6.85], [3.69, 6.52, 10.38], [8.15, 3.21, 4.94], [5.6, 0.35, 1.25], [2.45, 3.19, 4.88], [4.8, 4.53, 4.25], [6.12, 8.13, 0.17], [7.23, 7.61, 7.91], [3.25, 4.79, 1.87], [6.69, 8.96, 2.59], [6.68, 2.37, 0.25], [8.12, 3.7, 9.01], [8.04, 0.17, 0.98], [3.7, 1.31, 8.02], [1.81, 9.01, 3.62], [10.23, 1.26, 2.06], [8.75, 9.91, 8.28], [9.94, 4.84, 4.6], [0.77, 0.61, 8.68], [9.09, 8.08, 6.58], [1.9, 6.94, 8.63], [3.01, 7.35, 6.25], [0.56, 3.42, 2.77], [10.74, 3.5, 9.35], [5.28, 10.34, 6.82], [7.93, 5.49, 6.36], [4.3, 1.14, 4.79], [5.77, 7.47, 5.75], [7.24, 2.12, 2.74], [1.97, 8.95, 10.43], [10.31, 10.06, 5.12], [2.63, 4.37, 10.3], [4.07, 8.79, 8.36], [7.71, 7.67, 4.3], [4.36, 7.22, 3.22], [0.95, 5.87, 6.44], [6.77, 0.55, 5.17], [9.93, 9.44, 2.5], [3.2, 3.88, 7.75], [4.88, 9.54, 4.35], [1.12, 2.75, 0.48], [10.2, 10.02, 10.63], [1.84, 7.2, 1.51], [1.92, 5.61, 4.02], [4.67, 6.1, 7.82], [9.6, 7.53, 9.28], [5.27, 3.98, 9.18], [3.89, 10.61, 10.22], [3.81, 2.2, 10.67], [1.3, 0.79, 3.71], [3.75, 9.28, 1.52], [8.66, 7.33, 1.42], [7.29, 5.5, 10.52], [10.53, 7.51, 4.55], [0.69, 8.53, 6.87], [0.46, 5.42, 0.34], [9.15, 1.46, 8.5], [2.85, 2.4, 2.46]], "Si": [[1.6, 7.21, 7.09], [2.75, 10.08, 0.42], [8.68, 8.29, 8.23], [6.99, 1.25, 1.43], [10.84, 3.91, 0.1], [9.47, 3.04, 8.44], [8.93, 4.35, 5.76], [5.28, 10.76, 5.24], [10.41, 8.6, 5.73]], "Y": [[1.99, 2.21, 9.08], [3.25, 5.03, 5.84], [10.65, 7.8, 0.31], [6.06, 2.71, 4.63], [9.36, 3.07, 3.01], [6.74, 5.43, 8.41], [7.24, 0.72, 7.38]]}}, "density": {"method": "The volume that VASP's r²SCAN+rVV10 gave after the learned potential's quench.", "known_error": "It was 4% from the measured density (root mean square) in 45 oxide glasses and dense films.", "g_per_cm3": 3.23}, "thermal_conductivity": {"method": "Calculated by the harmonic theory of Allen and Feldman, in r²SCAN+rVV10 without spin, by our plane-wave PAW DFT code. That relaxed the cell's atoms again at its volume, to 0.003 eV/Å, and found its force constants by perturbation theory, at 500 eV and Γ. They were interpolated to 4×4×4 wavevectors, with the long-ranged forces of the Born charges. A mode's diffusivity sums its couplings to the others by the heat flux, and we gave that sum's delta function a Gaussian's standard deviation of 1.4 meV, which is four spacings of the lower half of the modes. The modes have Bose–Einstein statistics, and the structure is frozen at every temperature. Anharmonicity, the long free paths of sound waves, any electrons' heat and a film's interfaces are left out.", "known_error": "It usually reads low, and it failed its check on films. For about 55 bulk oxide glasses at room temperature, it gave a median 0.8 of the measured value, and 0.65 to 1.1 for eight in ten. About a quarter of those were measured as diffusivities, which we multiplied by our own heat capacities. For 19 oxide and nitride films the median was 0.8 too, but that range was 0.5 to 1.6, and it predicted the changes between one laboratory's films no better than assuming none. In–Zn and In–Ga–Zn oxides read 0.45 to 0.75, and no oxide of Hf or Zr could be checked. Other temperatures are nearly unchecked, and the cold values can be much lower still, as Si₃N₄'s was at 100 K.", "at_300_k_w_per_m_k": 0.956, "along_x_y_and_z_at_300_k_w_per_m_k": [0.891, 1.02, 0.958], "by_temperature_w_per_m_k": {"100 K": 0.426, "150 K": 0.624, "200 K": 0.77, "250 K": 0.878, "300 K": 0.956, "400 K": 1.06, "500 K": 1.12, "600 K": 1.16}}, "dielectric_response": {"method": "Perturbation theory in r²SCAN+rVV10 by our DFT code, on a shifted 2×2×2 mesh, with the ions' part from the harmonic modes at Γ. One soft mode can dominate that part in a cell.", "known_error": "These weren't themselves checked against measurements. In 356 oxide cells both constants were a median 2% above those of a method in VASP, whose static constant erred by about 25% against measured oxides. That one was 1.6 to 1.8 times too high for five of nine films with much La or Zr, and only 0.4 to 0.6 of the four highest measured constants, those of Nb₂O₅, SrTa₂O₆, LaLuO₃ and a bismuth borate.", "electronic_dielectric_constant": 2.78, "static_dielectric_constant": 7.48, "mean_born_charges_e": {"Al": 2.72, "O": -1.84, "Si": 3.12, "Y": 3.58}}, "run_times": ["r²SCAN+rVV10 relaxation, perturbation theory with a field and Allen–Feldman sums in our DFT code (102 atoms): 402 s on 16 vCPUs (AMD EPYC)."]}